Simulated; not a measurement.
{"series": "A molecule breaks one of a surface atom's bonds (the etchant: HF; the proton's relay: none; the surface: Si(100)-(2×1), with one F on each dimer atom; the site: 1; the atom's end groups at first: F; the reacting element: C; the kind of bond: one to the solid; the earlier steps' gas: F₂)", "what_changes": "the number of earlier steps on that atom, and where an atom has unlike bonds the one that breaks", "about": "These values are gathered from the members' own records, and the series may have further members that aren't given here. A pair of members is compared in the methods that have both. The methods disagree on it if two put it in opposite orders, each by more than any stated margin, and it's otherwise too close to tell if one is within that margin. Signs are counted likewise. A percentage is null where the mean size is within the margin. Agreement between methods doesn't show that they're right.", "quantities": [{"quantity": "the barrier from the lowest earlier minimum on the surface to the saddle, in eV", "methods_and_checks": [{"for": ["0, (*Si)₂(*SiF)CF, bond to *Si (a back bond), with H going to the reacting atom", "1, (*Si)₂CF₂, bond to *Si (a back bond), with H going to the reacting atom", "2, (*Si)CF₃, bond to *Si (a back bond), with H going to the reacting atom"], "about": "Plane-wave PAW DFT on slabs in VASP 6.6.1, with no zero-point terms. A learned potential proposed the structures, r²SCAN+rVV10 converged them, and any other method is a single point on those. Where 17 saddles from the same search were set against experiments, mostly for small molecules on silicon and metals, r²SCAN+rVV10's energy from the gas was off by 0.38 eV on average (70% of their mean size), and too low in 16. Against seven measured activation energies of eliminations from silanes, halodisilanes and germanes in the gas, r²SCAN+rVV10 with zero-point terms was off by 0.18 eV on average (8%), and missed our mark on the changes between like reactions (0.28 eV off, or about 100% of their mean size). On those molecules ωB97M-V (7%) and CCSD(T) (5%) met our marks. The highest step of one atom's removal didn't predict the measured activation energies of eight whole etches of Si and SiO₂, and missed our mark. Three of those, all by halogens or their atoms, had a stage for which no path to a stable product was found, and the other five were off by 0.8 eV on average (about 80%). These checks, and any counts of repeated searches, are from calculations in our DFT code, another code. The quickest 26 of 28 steps that were searched afresh in both codes had the same sort of outcome, though in one a search found only a part of the path. Their r²SCAN+rVV10 barriers and other energies differed by a mean 0.018 eV (under 2%), and by at most 0.05 eV but for two reaction energies (0.13 and 0.28 eV), whose searches probably found different products. The other 2 weren't compared. RPBE has no dispersion term, so can put a state that dispersion binds, as it does a large adsorbed molecule, far too high. The methods' agreement is therefore also counted without it. A value “on a cluster” is a hybrid's on the slab, corrected to the named method on a cluster that is cut from it, and so isn't independent of that hybrid's."}, {"for": ["0, (*Si)₂(*SiF)CF, bond to *SiF (a dimer bond), with H going to the reacting atom"], "about": "Plane-wave PAW DFT on slabs in VASP 6.6.1, with no zero-point terms. A learned potential proposed the structures, r²SCAN+rVV10 converged them, and any other method is a single point on those. Where 17 saddles from the same search were set against experiments, mostly for small molecules on silicon and metals, r²SCAN+rVV10's energy from the gas was off by 0.38 eV on average (70% of their mean size), and too low in 16. Against seven measured activation energies of eliminations from silanes, halodisilanes and germanes in the gas, r²SCAN+rVV10 with zero-point terms was off by 0.18 eV on average (8%), and missed our mark on the changes between like reactions (0.28 eV off, or about 100% of their mean size). On those molecules ωB97M-V (7%) and CCSD(T) (5%) met our marks. The highest step of one atom's removal didn't predict the measured activation energies of eight whole etches of Si and SiO₂, and missed our mark. Three of those, all by halogens or their atoms, had a stage for which no path to a stable product was found, and the other five were off by 0.8 eV on average (about 80%). These checks, and any counts of repeated searches, are from calculations in our DFT code, another code. The quickest 26 of 28 steps that were searched afresh in both codes had the same sort of outcome, though in one a search found only a part of the path. Their r²SCAN+rVV10 barriers and other energies differed by a mean 0.018 eV (under 2%), and by at most 0.05 eV but for two reaction energies (0.13 and 0.28 eV), whose searches probably found different products. The other 2 weren't compared. RPBE has no dispersion term, so can put a state that dispersion binds, as it does a large adsorbed molecule, far too high. The methods' agreement is therefore also counted without it."}], "members": [{"member": "0, (*Si)₂(*SiF)CF, bond to *Si (a back bond), with H going to the reacting atom", "r²SCAN+rVV10": 1.77, "HSE06-D3(BJ)": 1.88, "rev-vdW-DF2": 1.69, "RPBE": 1.74, "ωB97M-V on a cluster": 1.95}, {"member": "0, (*Si)₂(*SiF)CF, bond to *SiF (a dimer bond), with H going to the reacting atom", "note": "No path was found."}, {"member": "1, (*Si)₂CF₂, bond to *Si (a back bond), with H going to the reacting atom", "r²SCAN+rVV10": 2.08, "CCSD(T) on a cluster": 2.4, "HSE06-D3(BJ)": 2.19, "rev-vdW-DF2": 1.96, "RPBE": 2.01, "ωB97M-V on a cluster": 2.26}, {"member": "2, (*Si)CF₃, bond to *Si (a back bond), with H going to the reacting atom", "note": "Earlier steps left its group in a pit, and the value includes the relief of any strain there.", "r²SCAN+rVV10": 1.93, "CCSD(T) on a cluster": 2.24, "HSE06-D3(BJ)": 2.05, "rev-vdW-DF2": 1.76, "RPBE": 1.83, "ωB97M-V on a cluster": 2.06}], "agreement": {"margin": 0.03, "all methods but RPBE and ωB97M-V on a cluster and CCSD(T) on a cluster": {"on_each_member's_sign": {"agree": 3, "disagree": 0}, "on_each_pair's_order": {"agree": 3, "disagree": 0}}, "all methods": {"on_each_member's_sign": {"agree": 3, "disagree": 0}, "on_each_pair's_order": {"agree": 3, "disagree": 0}}, "HSE06-D3(BJ) against r²SCAN+rVV10": {"on_each_member's_sign": {"agree": 3, "disagree": 0}, "on_each_pair's_order": {"agree": 3, "disagree": 0}, "mean_difference": 0.113, "mean_absolute_difference_as_percent_of_the_mean_size": 5.9, "mean_absolute_difference_in_changes_between_members_as_percent_of_their_mean_size": 3.2}, "rev-vdW-DF2 against r²SCAN+rVV10": {"on_each_member's_sign": {"agree": 3, "disagree": 0}, "on_each_pair's_order": {"agree": 3, "disagree": 0}, "mean_difference": -0.123, "mean_absolute_difference_as_percent_of_the_mean_size": 6.4, "mean_absolute_difference_in_changes_between_members_as_percent_of_their_mean_size": 29.0}, "RPBE against r²SCAN+rVV10": {"on_each_member's_sign": {"agree": 3, "disagree": 0}, "on_each_pair's_order": {"agree": 3, "disagree": 0}, "mean_difference": -0.0667, "mean_absolute_difference_as_percent_of_the_mean_size": 3.5, "mean_absolute_difference_in_changes_between_members_as_percent_of_their_mean_size": 22.6}, "ωB97M-V on a cluster against r²SCAN+rVV10": {"on_each_member's_sign": {"agree": 3, "disagree": 0}, "on_each_pair's_order": {"agree": 3, "disagree": 0}, "mean_difference": 0.163, "mean_absolute_difference_as_percent_of_the_mean_size": 8.5, "mean_absolute_difference_in_changes_between_members_as_percent_of_their_mean_size": 16.1}, "CCSD(T) on a cluster against r²SCAN+rVV10": {"on_each_member's_sign": {"agree": 2, "disagree": 0}, "on_each_pair's_order": {"agree": 1, "disagree": 0}, "mean_difference": 0.315, "mean_absolute_difference_as_percent_of_the_mean_size": 15.7, "mean_absolute_difference_in_changes_between_members_as_percent_of_their_mean_size": 6.7}}}, {"quantity": "the largest rise on the whole way from the reactants to the products, any desorption included, in eV", "methods_and_checks": [{"for": ["0, (*Si)₂(*SiF)CF, bond to *Si (a back bond), with H going to the reacting atom", "1, (*Si)₂CF₂, bond to *Si (a back bond), with H going to the reacting atom", "2, (*Si)CF₃, bond to *Si (a back bond), with H going to the reacting atom"], "about": "Plane-wave PAW DFT on slabs in VASP 6.6.1, with no zero-point terms. A learned potential proposed the structures, r²SCAN+rVV10 converged them, and any other method is a single point on those. Where 17 saddles from the same search were set against experiments, mostly for small molecules on silicon and metals, r²SCAN+rVV10's energy from the gas was off by 0.38 eV on average (70% of their mean size), and too low in 16. Against seven measured activation energies of eliminations from silanes, halodisilanes and germanes in the gas, r²SCAN+rVV10 with zero-point terms was off by 0.18 eV on average (8%), and missed our mark on the changes between like reactions (0.28 eV off, or about 100% of their mean size). On those molecules ωB97M-V (7%) and CCSD(T) (5%) met our marks. The highest step of one atom's removal didn't predict the measured activation energies of eight whole etches of Si and SiO₂, and missed our mark. Three of those, all by halogens or their atoms, had a stage for which no path to a stable product was found, and the other five were off by 0.8 eV on average (about 80%). These checks, and any counts of repeated searches, are from calculations in our DFT code, another code. The quickest 26 of 28 steps that were searched afresh in both codes had the same sort of outcome, though in one a search found only a part of the path. Their r²SCAN+rVV10 barriers and other energies differed by a mean 0.018 eV (under 2%), and by at most 0.05 eV but for two reaction energies (0.13 and 0.28 eV), whose searches probably found different products. The other 2 weren't compared. RPBE has no dispersion term, so can put a state that dispersion binds, as it does a large adsorbed molecule, far too high. The methods' agreement is therefore also counted without it. A value “on a cluster” is a hybrid's on the slab, corrected to the named method on a cluster that is cut from it, and so isn't independent of that hybrid's."}, {"for": ["0, (*Si)₂(*SiF)CF, bond to *SiF (a dimer bond), with H going to the reacting atom"], "about": "Plane-wave PAW DFT on slabs in VASP 6.6.1, with no zero-point terms. A learned potential proposed the structures, r²SCAN+rVV10 converged them, and any other method is a single point on those. Where 17 saddles from the same search were set against experiments, mostly for small molecules on silicon and metals, r²SCAN+rVV10's energy from the gas was off by 0.38 eV on average (70% of their mean size), and too low in 16. Against seven measured activation energies of eliminations from silanes, halodisilanes and germanes in the gas, r²SCAN+rVV10 with zero-point terms was off by 0.18 eV on average (8%), and missed our mark on the changes between like reactions (0.28 eV off, or about 100% of their mean size). On those molecules ωB97M-V (7%) and CCSD(T) (5%) met our marks. The highest step of one atom's removal didn't predict the measured activation energies of eight whole etches of Si and SiO₂, and missed our mark. Three of those, all by halogens or their atoms, had a stage for which no path to a stable product was found, and the other five were off by 0.8 eV on average (about 80%). These checks, and any counts of repeated searches, are from calculations in our DFT code, another code. The quickest 26 of 28 steps that were searched afresh in both codes had the same sort of outcome, though in one a search found only a part of the path. Their r²SCAN+rVV10 barriers and other energies differed by a mean 0.018 eV (under 2%), and by at most 0.05 eV but for two reaction energies (0.13 and 0.28 eV), whose searches probably found different products. The other 2 weren't compared. RPBE has no dispersion term, so can put a state that dispersion binds, as it does a large adsorbed molecule, far too high. The methods' agreement is therefore also counted without it."}], "members": [{"member": "0, (*Si)₂(*SiF)CF, bond to *Si (a back bond), with H going to the reacting atom", "r²SCAN+rVV10": 1.77, "HSE06-D3(BJ)": 1.88, "rev-vdW-DF2": 1.69, "RPBE": 1.74, "ωB97M-V on a cluster": 1.95}, {"member": "0, (*Si)₂(*SiF)CF, bond to *SiF (a dimer bond), with H going to the reacting atom", "note": "No path was found."}, {"member": "1, (*Si)₂CF₂, bond to *Si (a back bond), with H going to the reacting atom", "r²SCAN+rVV10": 2.08, "CCSD(T) on a cluster": 2.4, "HSE06-D3(BJ)": 2.19, "rev-vdW-DF2": 1.96, "RPBE": 2.12, "ωB97M-V on a cluster": 2.26}, {"member": "2, (*Si)CF₃, bond to *Si (a back bond), with H going to the reacting atom", "note": "Earlier steps left its group in a pit, and the value includes the relief of any strain there.", "r²SCAN+rVV10": 1.93, "CCSD(T) on a cluster": 2.24, "HSE06-D3(BJ)": 2.05, "rev-vdW-DF2": 1.76, "RPBE": 1.96, "ωB97M-V on a cluster": 2.06}], "agreement": {"margin": 0.03, "all methods but RPBE and ωB97M-V on a cluster and CCSD(T) on a cluster": {"on_each_member's_sign": {"agree": 3, "disagree": 0}, "on_each_pair's_order": {"agree": 3, "disagree": 0}}, "all methods": {"on_each_member's_sign": {"agree": 3, "disagree": 0}, "on_each_pair's_order": {"agree": 3, "disagree": 0}}, "HSE06-D3(BJ) against r²SCAN+rVV10": {"on_each_member's_sign": {"agree": 3, "disagree": 0}, "on_each_pair's_order": {"agree": 3, "disagree": 0}, "mean_difference": 0.113, "mean_absolute_difference_as_percent_of_the_mean_size": 5.9, "mean_absolute_difference_in_changes_between_members_as_percent_of_their_mean_size": 3.2}, "rev-vdW-DF2 against r²SCAN+rVV10": {"on_each_member's_sign": {"agree": 3, "disagree": 0}, "on_each_pair's_order": {"agree": 3, "disagree": 0}, "mean_difference": -0.123, "mean_absolute_difference_as_percent_of_the_mean_size": 6.4, "mean_absolute_difference_in_changes_between_members_as_percent_of_their_mean_size": 29.0}, "RPBE against r²SCAN+rVV10": {"on_each_member's_sign": {"agree": 3, "disagree": 0}, "on_each_pair's_order": {"agree": 3, "disagree": 0}, "mean_difference": 0.0133, "mean_absolute_difference_as_percent_of_the_mean_size": 1.7, "mean_absolute_difference_in_changes_between_members_as_percent_of_their_mean_size": 22.6}, "ωB97M-V on a cluster against r²SCAN+rVV10": {"on_each_member's_sign": {"agree": 3, "disagree": 0}, "on_each_pair's_order": {"agree": 3, "disagree": 0}, "mean_difference": 0.163, "mean_absolute_difference_as_percent_of_the_mean_size": 8.5, "mean_absolute_difference_in_changes_between_members_as_percent_of_their_mean_size": 16.1}, "CCSD(T) on a cluster against r²SCAN+rVV10": {"on_each_member's_sign": {"agree": 2, "disagree": 0}, "on_each_pair's_order": {"agree": 1, "disagree": 0}, "mean_difference": 0.315, "mean_absolute_difference_as_percent_of_the_mean_size": 15.7, "mean_absolute_difference_in_changes_between_members_as_percent_of_their_mean_size": 6.7}}}, {"quantity": "the saddle's energy from the gas, in eV", "methods_and_checks": [{"for": ["0, (*Si)₂(*SiF)CF, bond to *Si (a back bond), with H going to the reacting atom", "1, (*Si)₂CF₂, bond to *Si (a back bond), with H going to the reacting atom", "2, (*Si)CF₃, bond to *Si (a back bond), with H going to the reacting atom"], "about": "Plane-wave PAW DFT on slabs in VASP 6.6.1, with no zero-point terms. A learned potential proposed the structures, r²SCAN+rVV10 converged them, and any other method is a single point on those. Where 17 saddles from the same search were set against experiments, mostly for small molecules on silicon and metals, r²SCAN+rVV10's energy from the gas was off by 0.38 eV on average (70% of their mean size), and too low in 16. Against seven measured activation energies of eliminations from silanes, halodisilanes and germanes in the gas, r²SCAN+rVV10 with zero-point terms was off by 0.18 eV on average (8%), and missed our mark on the changes between like reactions (0.28 eV off, or about 100% of their mean size). On those molecules ωB97M-V (7%) and CCSD(T) (5%) met our marks. The highest step of one atom's removal didn't predict the measured activation energies of eight whole etches of Si and SiO₂, and missed our mark. Three of those, all by halogens or their atoms, had a stage for which no path to a stable product was found, and the other five were off by 0.8 eV on average (about 80%). These checks, and any counts of repeated searches, are from calculations in our DFT code, another code. The quickest 26 of 28 steps that were searched afresh in both codes had the same sort of outcome, though in one a search found only a part of the path. Their r²SCAN+rVV10 barriers and other energies differed by a mean 0.018 eV (under 2%), and by at most 0.05 eV but for two reaction energies (0.13 and 0.28 eV), whose searches probably found different products. The other 2 weren't compared. RPBE has no dispersion term, so can put a state that dispersion binds, as it does a large adsorbed molecule, far too high. The methods' agreement is therefore also counted without it. A value “on a cluster” is a hybrid's on the slab, corrected to the named method on a cluster that is cut from it, and so isn't independent of that hybrid's."}, {"for": ["0, (*Si)₂(*SiF)CF, bond to *SiF (a dimer bond), with H going to the reacting atom"], "about": "Plane-wave PAW DFT on slabs in VASP 6.6.1, with no zero-point terms. A learned potential proposed the structures, r²SCAN+rVV10 converged them, and any other method is a single point on those. Where 17 saddles from the same search were set against experiments, mostly for small molecules on silicon and metals, r²SCAN+rVV10's energy from the gas was off by 0.38 eV on average (70% of their mean size), and too low in 16. Against seven measured activation energies of eliminations from silanes, halodisilanes and germanes in the gas, r²SCAN+rVV10 with zero-point terms was off by 0.18 eV on average (8%), and missed our mark on the changes between like reactions (0.28 eV off, or about 100% of their mean size). On those molecules ωB97M-V (7%) and CCSD(T) (5%) met our marks. The highest step of one atom's removal didn't predict the measured activation energies of eight whole etches of Si and SiO₂, and missed our mark. Three of those, all by halogens or their atoms, had a stage for which no path to a stable product was found, and the other five were off by 0.8 eV on average (about 80%). These checks, and any counts of repeated searches, are from calculations in our DFT code, another code. The quickest 26 of 28 steps that were searched afresh in both codes had the same sort of outcome, though in one a search found only a part of the path. Their r²SCAN+rVV10 barriers and other energies differed by a mean 0.018 eV (under 2%), and by at most 0.05 eV but for two reaction energies (0.13 and 0.28 eV), whose searches probably found different products. The other 2 weren't compared. RPBE has no dispersion term, so can put a state that dispersion binds, as it does a large adsorbed molecule, far too high. The methods' agreement is therefore also counted without it."}], "members": [{"member": "0, (*Si)₂(*SiF)CF, bond to *Si (a back bond), with H going to the reacting atom", "r²SCAN+rVV10": 1.34, "HSE06-D3(BJ)": 1.57, "rev-vdW-DF2": 1.34, "RPBE": 1.75, "ωB97M-V on a cluster": 1.6}, {"member": "0, (*Si)₂(*SiF)CF, bond to *SiF (a dimer bond), with H going to the reacting atom", "note": "No path was found."}, {"member": "1, (*Si)₂CF₂, bond to *Si (a back bond), with H going to the reacting atom", "r²SCAN+rVV10": 1.73, "CCSD(T) on a cluster": 2.17, "HSE06-D3(BJ)": 1.97, "rev-vdW-DF2": 1.7, "RPBE": 2.12, "ωB97M-V on a cluster": 2.0}, {"member": "2, (*Si)CF₃, bond to *Si (a back bond), with H going to the reacting atom", "note": "Earlier steps left its group in a pit, and the value includes the relief of any strain there.", "r²SCAN+rVV10": 1.54, "CCSD(T) on a cluster": 2.0, "HSE06-D3(BJ)": 1.8, "rev-vdW-DF2": 1.47, "RPBE": 1.96, "ωB97M-V on a cluster": 1.8}], "agreement": {"margin": 0.03, "all methods but RPBE and ωB97M-V on a cluster and CCSD(T) on a cluster": {"on_each_member's_sign": {"agree": 3, "disagree": 0}, "on_each_pair's_order": {"agree": 3, "disagree": 0}}, "all methods": {"on_each_member's_sign": {"agree": 3, "disagree": 0}, "on_each_pair's_order": {"agree": 3, "disagree": 0}}, "HSE06-D3(BJ) against r²SCAN+rVV10": {"on_each_member's_sign": {"agree": 3, "disagree": 0}, "on_each_pair's_order": {"agree": 3, "disagree": 0}, "mean_difference": 0.243, "mean_absolute_difference_as_percent_of_the_mean_size": 15.8, "mean_absolute_difference_in_changes_between_members_as_percent_of_their_mean_size": 7.7}, "rev-vdW-DF2 against r²SCAN+rVV10": {"on_each_member's_sign": {"agree": 3, "disagree": 0}, "on_each_pair's_order": {"agree": 3, "disagree": 0}, "mean_difference": -0.0333, "mean_absolute_difference_as_percent_of_the_mean_size": 2.2, "mean_absolute_difference_in_changes_between_members_as_percent_of_their_mean_size": 17.9}, "RPBE against r²SCAN+rVV10": {"on_each_member's_sign": {"agree": 3, "disagree": 0}, "on_each_pair's_order": {"agree": 3, "disagree": 0}, "mean_difference": 0.407, "mean_absolute_difference_as_percent_of_the_mean_size": 26.5, "mean_absolute_difference_in_changes_between_members_as_percent_of_their_mean_size": 7.7}, "ωB97M-V on a cluster against r²SCAN+rVV10": {"on_each_member's_sign": {"agree": 3, "disagree": 0}, "on_each_pair's_order": {"agree": 3, "disagree": 0}, "mean_difference": 0.263, "mean_absolute_difference_as_percent_of_the_mean_size": 17.1, "mean_absolute_difference_in_changes_between_members_as_percent_of_their_mean_size": 2.6}, "CCSD(T) on a cluster against r²SCAN+rVV10": {"on_each_member's_sign": {"agree": 2, "disagree": 0}, "on_each_pair's_order": {"agree": 1, "disagree": 0}, "mean_difference": 0.45, "mean_absolute_difference_as_percent_of_the_mean_size": 27.5, "mean_absolute_difference_in_changes_between_members_as_percent_of_their_mean_size": 10.5}}}, {"quantity": "the adsorption energy, in eV", "methods_and_checks": [{"for": ["0, (*Si)₂(*SiF)CF, bond to *Si (a back bond), with H going to the reacting atom", "1, (*Si)₂CF₂, bond to *Si (a back bond), with H going to the reacting atom", "2, (*Si)CF₃, bond to *Si (a back bond), with H going to the reacting atom"], "about": "Plane-wave PAW DFT on slabs in VASP 6.6.1, with no zero-point terms. A learned potential proposed the structures, r²SCAN+rVV10 converged them, and any other method is a single point on those. Where 17 saddles from the same search were set against experiments, mostly for small molecules on silicon and metals, r²SCAN+rVV10's energy from the gas was off by 0.38 eV on average (70% of their mean size), and too low in 16. Against seven measured activation energies of eliminations from silanes, halodisilanes and germanes in the gas, r²SCAN+rVV10 with zero-point terms was off by 0.18 eV on average (8%), and missed our mark on the changes between like reactions (0.28 eV off, or about 100% of their mean size). On those molecules ωB97M-V (7%) and CCSD(T) (5%) met our marks. The highest step of one atom's removal didn't predict the measured activation energies of eight whole etches of Si and SiO₂, and missed our mark. Three of those, all by halogens or their atoms, had a stage for which no path to a stable product was found, and the other five were off by 0.8 eV on average (about 80%). These checks, and any counts of repeated searches, are from calculations in our DFT code, another code. The quickest 26 of 28 steps that were searched afresh in both codes had the same sort of outcome, though in one a search found only a part of the path. Their r²SCAN+rVV10 barriers and other energies differed by a mean 0.018 eV (under 2%), and by at most 0.05 eV but for two reaction energies (0.13 and 0.28 eV), whose searches probably found different products. The other 2 weren't compared. RPBE has no dispersion term, so can put a state that dispersion binds, as it does a large adsorbed molecule, far too high. The methods' agreement is therefore also counted without it. A value “on a cluster” is a hybrid's on the slab, corrected to the named method on a cluster that is cut from it, and so isn't independent of that hybrid's."}, {"for": ["0, (*Si)₂(*SiF)CF, bond to *SiF (a dimer bond), with H going to the reacting atom"], "about": "Plane-wave PAW DFT on slabs in VASP 6.6.1, with no zero-point terms. A learned potential proposed the structures, r²SCAN+rVV10 converged them, and any other method is a single point on those. Where 17 saddles from the same search were set against experiments, mostly for small molecules on silicon and metals, r²SCAN+rVV10's energy from the gas was off by 0.38 eV on average (70% of their mean size), and too low in 16. Against seven measured activation energies of eliminations from silanes, halodisilanes and germanes in the gas, r²SCAN+rVV10 with zero-point terms was off by 0.18 eV on average (8%), and missed our mark on the changes between like reactions (0.28 eV off, or about 100% of their mean size). On those molecules ωB97M-V (7%) and CCSD(T) (5%) met our marks. The highest step of one atom's removal didn't predict the measured activation energies of eight whole etches of Si and SiO₂, and missed our mark. Three of those, all by halogens or their atoms, had a stage for which no path to a stable product was found, and the other five were off by 0.8 eV on average (about 80%). These checks, and any counts of repeated searches, are from calculations in our DFT code, another code. The quickest 26 of 28 steps that were searched afresh in both codes had the same sort of outcome, though in one a search found only a part of the path. Their r²SCAN+rVV10 barriers and other energies differed by a mean 0.018 eV (under 2%), and by at most 0.05 eV but for two reaction energies (0.13 and 0.28 eV), whose searches probably found different products. The other 2 weren't compared. RPBE has no dispersion term, so can put a state that dispersion binds, as it does a large adsorbed molecule, far too high. The methods' agreement is therefore also counted without it."}], "members": [{"member": "0, (*Si)₂(*SiF)CF, bond to *Si (a back bond), with H going to the reacting atom", "r²SCAN+rVV10": -0.43, "HSE06-D3(BJ)": -0.3, "rev-vdW-DF2": -0.36, "RPBE": 0.01, "ωB97M-V on a cluster": -0.35}, {"member": "0, (*Si)₂(*SiF)CF, bond to *SiF (a dimer bond), with H going to the reacting atom", "r²SCAN+rVV10": -0.43, "HSE06-D3(BJ)": -0.31, "rev-vdW-DF2": -0.36, "RPBE": 0.01}, {"member": "1, (*Si)₂CF₂, bond to *Si (a back bond), with H going to the reacting atom", "r²SCAN+rVV10": -0.35, "CCSD(T) on a cluster": -0.23, "HSE06-D3(BJ)": -0.23, "rev-vdW-DF2": -0.26, "RPBE": 0.12, "ωB97M-V on a cluster": -0.26}, {"member": "2, (*Si)CF₃, bond to *Si (a back bond), with H going to the reacting atom", "note": "Earlier steps left its group in a pit, and the value includes the relief of any strain there.", "r²SCAN+rVV10": -0.39, "CCSD(T) on a cluster": -0.24, "HSE06-D3(BJ)": -0.25, "rev-vdW-DF2": -0.29, "RPBE": 0.12, "ωB97M-V on a cluster": -0.26}], "agreement": {"margin": 0.03, "all methods but RPBE and ωB97M-V on a cluster and CCSD(T) on a cluster": {"on_each_member's_sign": {"agree": 4, "disagree": 0}, "on_each_pair's_order": {"agree": 4, "disagree": 0, "too_close_to_tell": 2}}, "all methods": {"on_each_member's_sign": {"agree": 0, "disagree": 2, "too_close_to_tell": 2}, "on_each_pair's_order": {"agree": 4, "disagree": 0, "too_close_to_tell": 2}}, "HSE06-D3(BJ) against r²SCAN+rVV10": {"on_each_member's_sign": {"agree": 4, "disagree": 0}, "on_each_pair's_order": {"agree": 4, "disagree": 0, "too_close_to_tell": 2}, "mean_difference": 0.128, "mean_absolute_difference_as_percent_of_the_mean_size": 31.9, "mean_absolute_difference_in_changes_between_members_as_percent_of_their_mean_size": 25.0}, "rev-vdW-DF2 against r²SCAN+rVV10": {"on_each_member's_sign": {"agree": 4, "disagree": 0}, "on_each_pair's_order": {"agree": 4, "disagree": 0, "too_close_to_tell": 2}, "mean_difference": 0.0825, "mean_absolute_difference_as_percent_of_the_mean_size": 20.6, "mean_absolute_difference_in_changes_between_members_as_percent_of_their_mean_size": 39.3}, "RPBE against r²SCAN+rVV10": {"on_each_member's_sign": {"agree": 0, "disagree": 2, "too_close_to_tell": 2}, "on_each_pair's_order": {"agree": 4, "disagree": 0, "too_close_to_tell": 2}, "mean_difference": 0.465, "mean_absolute_difference_as_percent_of_the_mean_size": 116.2, "mean_absolute_difference_in_changes_between_members_as_percent_of_their_mean_size": 85.7}, "ωB97M-V on a cluster against r²SCAN+rVV10": {"on_each_member's_sign": {"agree": 3, "disagree": 0}, "on_each_pair's_order": {"agree": 2, "disagree": 0, "too_close_to_tell": 1}, "mean_difference": 0.1, "mean_absolute_difference_as_percent_of_the_mean_size": 25.6, "mean_absolute_difference_in_changes_between_members_as_percent_of_their_mean_size": 62.5}, "CCSD(T) on a cluster against r²SCAN+rVV10": {"on_each_member's_sign": {"agree": 2, "disagree": 0}, "on_each_pair's_order": {"agree": 0, "disagree": 0, "too_close_to_tell": 1}, "mean_difference": 0.135, "mean_absolute_difference_as_percent_of_the_mean_size": 36.5, "mean_absolute_difference_in_changes_between_members_as_percent_of_their_mean_size": 75.0}}}, {"quantity": "the reaction energy, in eV", "methods_and_checks": [{"for": ["0, (*Si)₂(*SiF)CF, bond to *Si (a back bond), with H going to the reacting atom", "1, (*Si)₂CF₂, bond to *Si (a back bond), with H going to the reacting atom", "2, (*Si)CF₃, bond to *Si (a back bond), with H going to the reacting atom"], "about": "Plane-wave PAW DFT on slabs in VASP 6.6.1, with no zero-point terms. A learned potential proposed the structures, r²SCAN+rVV10 converged them, and any other method is a single point on those. Where 17 saddles from the same search were set against experiments, mostly for small molecules on silicon and metals, r²SCAN+rVV10's energy from the gas was off by 0.38 eV on average (70% of their mean size), and too low in 16. Against seven measured activation energies of eliminations from silanes, halodisilanes and germanes in the gas, r²SCAN+rVV10 with zero-point terms was off by 0.18 eV on average (8%), and missed our mark on the changes between like reactions (0.28 eV off, or about 100% of their mean size). On those molecules ωB97M-V (7%) and CCSD(T) (5%) met our marks. The highest step of one atom's removal didn't predict the measured activation energies of eight whole etches of Si and SiO₂, and missed our mark. Three of those, all by halogens or their atoms, had a stage for which no path to a stable product was found, and the other five were off by 0.8 eV on average (about 80%). These checks, and any counts of repeated searches, are from calculations in our DFT code, another code. The quickest 26 of 28 steps that were searched afresh in both codes had the same sort of outcome, though in one a search found only a part of the path. Their r²SCAN+rVV10 barriers and other energies differed by a mean 0.018 eV (under 2%), and by at most 0.05 eV but for two reaction energies (0.13 and 0.28 eV), whose searches probably found different products. The other 2 weren't compared. RPBE has no dispersion term, so can put a state that dispersion binds, as it does a large adsorbed molecule, far too high. The methods' agreement is therefore also counted without it. A value “on a cluster” is a hybrid's on the slab, corrected to the named method on a cluster that is cut from it, and so isn't independent of that hybrid's."}, {"for": ["0, (*Si)₂(*SiF)CF, bond to *SiF (a dimer bond), with H going to the reacting atom"], "about": "Plane-wave PAW DFT on slabs in VASP 6.6.1, with no zero-point terms. A learned potential proposed the structures, r²SCAN+rVV10 converged them, and any other method is a single point on those. Where 17 saddles from the same search were set against experiments, mostly for small molecules on silicon and metals, r²SCAN+rVV10's energy from the gas was off by 0.38 eV on average (70% of their mean size), and too low in 16. Against seven measured activation energies of eliminations from silanes, halodisilanes and germanes in the gas, r²SCAN+rVV10 with zero-point terms was off by 0.18 eV on average (8%), and missed our mark on the changes between like reactions (0.28 eV off, or about 100% of their mean size). On those molecules ωB97M-V (7%) and CCSD(T) (5%) met our marks. The highest step of one atom's removal didn't predict the measured activation energies of eight whole etches of Si and SiO₂, and missed our mark. Three of those, all by halogens or their atoms, had a stage for which no path to a stable product was found, and the other five were off by 0.8 eV on average (about 80%). These checks, and any counts of repeated searches, are from calculations in our DFT code, another code. The quickest 26 of 28 steps that were searched afresh in both codes had the same sort of outcome, though in one a search found only a part of the path. Their r²SCAN+rVV10 barriers and other energies differed by a mean 0.018 eV (under 2%), and by at most 0.05 eV but for two reaction energies (0.13 and 0.28 eV), whose searches probably found different products. The other 2 weren't compared. RPBE has no dispersion term, so can put a state that dispersion binds, as it does a large adsorbed molecule, far too high. The methods' agreement is therefore also counted without it."}], "members": [{"member": "0, (*Si)₂(*SiF)CF, bond to *Si (a back bond), with H going to the reacting atom", "r²SCAN+rVV10": -0.99, "HSE06-D3(BJ)": -0.78, "rev-vdW-DF2": -0.77, "RPBE": -0.32, "ωB97M-V on a cluster": -0.92}, {"member": "0, (*Si)₂(*SiF)CF, bond to *SiF (a dimer bond), with H going to the reacting atom", "r²SCAN+rVV10": -2.48, "HSE06-D3(BJ)": -2.32, "rev-vdW-DF2": -2.22, "RPBE": -1.83}, {"member": "1, (*Si)₂CF₂, bond to *Si (a back bond), with H going to the reacting atom", "note": "It's to the lowest product found, which is at another bond or site than the path. The path's own is -1.24 eV in r²SCAN+rVV10.", "r²SCAN+rVV10": -1.36, "HSE06-D3(BJ)": -1.19, "rev-vdW-DF2": -1.13, "RPBE": -0.69}, {"member": "2, (*Si)CF₃, bond to *Si (a back bond), with H going to the reacting atom", "note": "Earlier steps left its group in a pit, and the value includes the relief of any strain there.", "r²SCAN+rVV10": -1.39, "CCSD(T) on a cluster": -1.57, "HSE06-D3(BJ)": -1.51, "rev-vdW-DF2": -1.35, "RPBE": -1.96, "ωB97M-V on a cluster": -1.54}], "agreement": {"margin": 0.03, "all methods but RPBE and ωB97M-V on a cluster and CCSD(T) on a cluster": {"on_each_member's_sign": {"agree": 4, "disagree": 0}, "on_each_pair's_order": {"agree": 5, "disagree": 0, "too_close_to_tell": 1}}, "all methods": {"on_each_member's_sign": {"agree": 4, "disagree": 0}, "on_each_pair's_order": {"agree": 4, "disagree": 1, "too_close_to_tell": 1}}, "HSE06-D3(BJ) against r²SCAN+rVV10": {"on_each_member's_sign": {"agree": 4, "disagree": 0}, "on_each_pair's_order": {"agree": 5, "disagree": 0, "too_close_to_tell": 1}, "mean_difference": 0.105, "mean_absolute_difference_as_percent_of_the_mean_size": 10.6, "mean_absolute_difference_in_changes_between_members_as_percent_of_their_mean_size": 22.2}, "rev-vdW-DF2 against r²SCAN+rVV10": {"on_each_member's_sign": {"agree": 4, "disagree": 0}, "on_each_pair's_order": {"agree": 5, "disagree": 0, "too_close_to_tell": 1}, "mean_difference": 0.187, "mean_absolute_difference_as_percent_of_the_mean_size": 12.1, "mean_absolute_difference_in_changes_between_members_as_percent_of_their_mean_size": 14.9}, "RPBE against r²SCAN+rVV10": {"on_each_member's_sign": {"agree": 4, "disagree": 0}, "on_each_pair's_order": {"agree": 4, "disagree": 1, "too_close_to_tell": 1}, "mean_difference": 0.355, "mean_absolute_difference_as_percent_of_the_mean_size": 41.2, "mean_absolute_difference_in_changes_between_members_as_percent_of_their_mean_size": 83.1}, "ωB97M-V on a cluster against r²SCAN+rVV10": {"on_each_member's_sign": {"agree": 2, "disagree": 0}, "on_each_pair's_order": {"agree": 1, "disagree": 0}, "mean_difference": -0.04, "mean_absolute_difference_as_percent_of_the_mean_size": 9.2, "mean_absolute_difference_in_changes_between_members_as_percent_of_their_mean_size": 55.0}}}]}